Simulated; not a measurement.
{"material": "P4₂/mnm TiO₂(110), distorted by relaxation, on Fm-3m CoSi₂(110)", "what": "A dielectric film's permittivity, and the inverse capacitance of its ideal interface, calculated in r²SCAN+rVV10", "check_against_measurements": "The interface capacitance from this method failed its check against measurements, so it is only an ideal, abrupt interface's and shouldn't be taken for a real device's. On six measured capacitors it did worse than guessing, being about 60 m²/F too low for two of amorphous Al₂O₃, for which sapphire stood in, and from 7 too low to 9 too high for the others. The permittivities were far better than guessing, but also missed the bars that were set beforehand: the static one through a few crystals with soft modes, and the electronic one narrowly.", "cell": {"method": "Both lattices are from r²SCAN+rVV10 in VASP, and the electrode is strained to fit the film. This is the pair's smallest fit, whose faces needn't be those that would grow. The learned potential PET-MAD, with D3's dispersion, relaxed 32 placings and chose the endings and how the two lie. r²SCAN+rVV10 in our DFT code then relaxed the stack to 0.01 eV/Å, within any symmetry that it nearly had, and with the electrode's last 3 Å held where that potential left it. The DFT runs have no spin. It wasn't searched for unstable modes, and nothing tests whether the two would react.", "film": {"bulk_lattice_lengths_A": [4.587, 4.587, 2.957], "atoms": 126, "thickness_between_outer_atoms_A": 22.4, "plane_at_the_interface_before_relaxing": "3 O"}, "electrode": {"bulk_lattice_lengths_A": [5.308, 5.308, 5.308], "atoms": 54, "thickness_between_outer_atoms_A": 9.5, "plane_at_the_interface_before_relaxing": "3 Co and 6 Si", "strain_in_the_plane": "−0.2% and −3.5%"}, "shortest_distance_across": "1.79 Å, from the electrode's Si to the film's O"}, "warnings": ["Some of these results are doubtful; see the notes after them."], "with_frozen_ions": {"method": "r²SCAN+rVV10, with electrons and then holes drawn in by a charged sheet over the film. The ions are frozen.", "program": "our DFT code", "no_value": "The gate changed the filling of the film's own levels by more than our limit, which is 2% of the added carriers, with both electrons and holes. That says nothing of a real stack's leakage, since this functional's gaps are too narrow and the levels may belong to the film's cut faces."}, "bulk_crystal": {"method": "The dielectric response of the film's bulk crystal in r²SCAN+rVV10, along the film's normal, at 0 K and in a fixed cell", "program": "our DFT code", "known_error": "Against measurements, the electronic value was 5% too high on average (41 crystals). The static one was a median of 5% off (43), but up to 60% too high where a mode is soft, and over three times too high in rutile.", "warnings": ["Some of these results are doubtful; see the notes after them."], "pressure_at_this_lattice_GPa": -1.0, "static_permittivity": 311.0, "electronic_permittivity": 6.61, "notes_on_the_results": {"warnings": ["The static dielectric tensor may be off by 0.2% because a polar mode is soft. Rerun with .accuracy('high') and without any SCF tolerance, then compare the two tensors."]}}, "structure": {"about": "As relaxed above. The first 126 atoms are the film's.", "cell_in_the_plane_A": [[0.0, 6.488], [-8.872, 0.0]], "symbols": "O Ti Ti O O O O Ti Ti O O O O Ti Ti O O O O Ti Ti O O O O Ti Ti O O O O Ti Ti O O O O Ti Ti O O O O Ti Ti O O O O Ti Ti O O O O Ti Ti O O O O Ti Ti O O O O Ti Ti O O O O Ti Ti O O O O Ti Ti O O O O Ti Ti O O O O Ti Ti O O O O Ti Ti O O O O Ti Ti O O O O Ti Ti O O O O Ti Ti O O O O Ti Ti O O O Co Si Si Co Si Si Co Si Si Co Si Si Co Si Si Co Si Si Co Si Si Co Si Si Co Si Si Co Si Si Co Si Si Co Si Si Co Si Si Co Si Si Co Si Si Co Si Si Co Si Si Co Si Si", "positions_A": "-5.91 3.24 39.18; -5.91 0.00 37.68; -4.43 3.24 38.13; -4.43 5.27 38.01; -4.43 1.22 38.01; -5.91 3.24 36.64; -5.91 6.49 35.88; -5.91 3.24 34.82; -4.43 6.49 34.49; -4.43 1.96 34.64; -4.43 4.53 34.64; -5.91 0.00 33.32; -5.91 3.24 32.63; -5.91 0.00 31.25; -4.43 3.24 31.46; -4.43 5.22 31.35; -4.43 1.26 31.35; -5.91 3.24 30.09; -5.91 0.00 29.35; -5.91 3.24 28.22; -4.43 0.00 28.05; -4.43 1.97 28.09; -4.43 4.52 28.09; -5.91 0.00 26.80; -5.92 3.24 26.11; -5.92 0.00 24.82; -4.43 3.24 24.93; -4.43 5.21 24.83; -4.43 1.27 24.83; -5.91 3.24 23.56; -5.91 0.00 22.85; -5.91 3.25 21.70; -4.43 0.00 21.70; -4.44 1.98 21.54; -4.43 4.51 21.54; -5.92 6.48 20.29; -5.94 3.27 19.53; -5.93 6.38 18.45; -4.43 3.24 18.42; -4.43 5.23 18.29; -4.44 1.26 18.29; -5.85 2.98 16.93; -2.95 3.24 39.18; -2.95 0.00 37.68; -1.48 3.24 38.13; -1.48 5.27 38.01; -1.48 1.22 38.01; -2.95 3.24 36.64; -2.95 6.49 35.88; -2.95 3.24 34.82; -1.48 6.49 34.49; -1.48 1.96 34.64; -1.48 4.53 34.64; -2.96 0.00 33.32; -2.95 3.24 32.63; -2.95 0.00 31.25; -1.48 3.24 31.46; -1.48 5.22 31.35; -1.48 1.26 31.35; -2.95 3.24 30.09; -2.95 0.00 29.35; -2.95 3.24 28.22; -1.48 0.00 28.04; -1.48 1.97 28.09; -1.48 4.52 28.09; -2.96 0.00 26.80; -2.95 3.24 26.11; -2.95 0.00 24.82; -1.47 3.24 24.91; -1.48 5.22 24.83; -1.48 1.27 24.83; -2.96 3.24 23.56; -2.96 0.00 22.85; -2.95 3.24 21.70; -1.41 6.49 21.52; -1.48 1.98 21.55; -1.48 4.51 21.54; -2.95 0.01 20.29; -2.93 3.22 19.53; -2.93 0.11 18.45; -1.50 3.34 18.36; -1.47 5.24 18.26; -1.48 1.31 18.20; -3.01 3.51 16.93; -8.87 3.24 39.18; -8.87 0.00 37.68; -7.39 3.24 38.13; -7.39 5.27 38.01; -7.39 1.22 38.01; -8.87 3.24 36.64; 0.00 6.49 35.88; -8.87 3.24 34.82; -7.39 6.49 34.49; -7.39 1.96 34.64; -7.39 4.53 34.64; 0.00 0.00 33.32; 0.00 3.24 32.63; 0.00 0.00 31.25; -7.39 3.24 31.46; -7.39 5.22 31.35; -7.39 1.26 31.35; 0.00 3.24 30.09; 0.00 0.00 29.35; 0.00 3.24 28.22; -7.39 0.00 28.04; -7.39 1.97 28.09; -7.39 4.52 28.09; 0.00 0.00 26.80; 0.00 3.24 26.10; 0.00 0.00 24.81; -7.39 3.25 24.91; -7.39 5.22 24.83; -7.39 1.27 24.83; 0.00 3.24 23.54; 0.00 0.00 22.85; 0.00 3.24 21.68; -7.45 0.00 21.52; -7.39 1.98 21.54; -7.39 4.51 21.55; -8.87 6.49 20.32; -8.87 3.24 19.47; 0.00 6.49 17.85; -7.37 3.14 18.36; -7.39 5.17 18.20; -7.39 1.25 18.26; -8.87 3.24 16.75; -5.91 1.08 6.00; -3.65 1.10 6.06; -5.22 5.39 6.06; -5.91 4.32 7.96; -6.61 0.02 7.88; -5.21 2.15 7.88; -5.91 1.09 9.81; -3.66 1.08 9.84; -5.21 5.41 9.84; -5.91 4.35 11.75; -6.62 0.03 11.72; -5.21 2.17 11.72; -5.93 1.15 13.64; -3.65 1.04 13.62; -5.22 5.44 13.62; -5.90 4.40 15.53; -6.64 0.01 15.48; -5.20 2.17 15.48; -8.87 3.24 6.00; -6.61 3.26 6.06; -8.17 1.06 6.06; -8.87 6.49 7.96; -0.70 2.18 7.88; -8.17 4.31 7.88; -8.87 3.24 9.79; -6.62 3.26 9.85; -8.16 1.08 9.83; -8.87 6.49 11.71; -0.70 2.18 11.70; -8.17 4.31 11.70; -8.87 3.24 13.62; -6.62 3.31 13.65; -8.17 1.07 13.61; -8.87 0.00 15.53; -0.65 2.10 15.46; -8.22 4.38 15.46; -2.95 5.41 6.00; -0.69 5.42 6.06; -2.26 3.23 6.06; -2.95 2.16 7.96; -3.66 4.34 7.88; -2.25 6.47 7.88; -2.96 5.40 9.81; -0.70 5.40 9.83; -2.25 3.23 9.85; -2.95 2.14 11.75; -3.66 4.31 11.72; -2.25 6.46 11.72; -2.94 5.34 13.64; -0.70 5.42 13.61; -2.24 3.18 13.65; -2.96 2.09 15.53; -3.67 4.31 15.48; -2.23 6.48 15.48"}, "notes_on_the_results": {"warnings": ["In the film's middle, bonds have changed by 0.04 Å rms and the spacing by +0.4%. So it is no longer quite the named crystal."]}, "run_times": ["structure search with the learned potential PET-MAD and D3 (180 atoms): 469 s on 16 vCPUs (AMD EPYC).", "r²SCAN+rVV10 relaxation of the stack in our DFT code (180 atoms): 702 s on 16 vCPUs (AMD EPYC).", "r²SCAN+rVV10 gating of the stack with frozen ions in our DFT code, 2 runs (180 atoms): 610 to 646 s each on 16 vCPUs (AMD EPYC).", "r²SCAN+rVV10 dielectric response of the bulk crystal in our DFT code (6 atoms): 30 s on 16 vCPUs (Intel Xeon)."]}